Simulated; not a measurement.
{"formula": "ScTe3", "space_group": "P2_1/m", "property": "electric field gradients and quadrupole couplings", "method": {"name": "r²SCAN+rVV10", "program": "dft", "known_error": "In our tests on 74 crystals, 83 quadrupole couplings of various elements lay typically 10% from the measured ones, and within 25% four times in five, though small ones can be far off."}, "notes": ["The gradients are for atoms at rest. Vzz is the tensor's principal value of largest size. A coupling is the size of eQVzz/h, for the isotope's tabulated quadrupole moment Q (Stone, IAEA, INDC(NDS)-0833, 2021). A site's number counts its element's sites in the structure's order.", "Spin–orbit coupling is left out, which can move the gradients at and beside Te. In our tests it moved some heavy elements' by next to nothing, and Bi's in Bi₂Se₃ by over half."], "caution": "Some of these results are doubtful; see the notes after them.", "structure": {"cell": {"a": 5.986, "b": 3.756, "c": 10.731, "beta": 97.5}, "sites": [["Sc", "2e", 0.2166, 0.25, 0.3465], ["Te", "2e", 0.0683, 0.25, 0.8199], ["Te", "2e", 0.6233, 0.25, 0.8482], ["Te", "2e", 0.7303, 0.25, 0.4445]], "relaxed_in": "r²SCAN+rVV10", "starting_structure": "a calculated one from the Alexandria database"}, "values": {"sites": {"Sc": {"Vzz_1e21_V_per_m2": -1.38, "asymmetry": 0.96, "Vzz_axis": "at 42° to its shortest bond (to Te)", "isotope": "45Sc", "quadrupole_coupling_size_MHz": 7.35, "highest_NQR_line_MHz": 1.42}, "Te1": {"Vzz_1e21_V_per_m2": 54.8, "asymmetry": 0.54}, "Te2": {"Vzz_1e21_V_per_m2": 57.0, "asymmetry": 0.68}, "Te3": {"Vzz_1e21_V_per_m2": -15.5, "asymmetry": 0.09}}}, "ground_state": {"method": "r²SCAN+rVV10", "program": "dft", "energy_above_hull_meV_per_atom": 99, "magnetic_order": "none"}, "notes_on_the_results": {"notes": ["At Te1, Te2 and Te3, a coarser mesh of k-points may change the gradient by up to a quarter, or by 0.04 × 10²¹ V/m² where it is small.", "Where the asymmetry is near 1, Vzz's sign and axis say little.", "The remaining notes are on the crystal's structure and ground state.", "Another structure of this formula, one built by analogy with a form of LuTe₃, in space group Cmcm, lies 10 meV per atom below the crystal."]}, "run_times": {"this_property": ["r²SCAN+rVV10 single point with electric field gradients, 2 runs (8 atoms): 18 s (810 k-points) and 36 s (1,716 k-points) on 16 vCPUs (AMD EPYC)."]}}